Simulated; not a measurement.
{"formula": "Cu2CdSnTe3Se", "space_group": "Cm", "property": "dielectric response", "method": {"name": "r²SCAN perturbation theory for the field, and r²SCAN+rVV10 finite displacements for the vibrations, at 0 K", "program": "dft", "known_error": "In our tests against measurements, in r²SCAN, electronic permittivities were typically 5% off (81 crystals)."}, "notes": ["The remaining notes are on the crystal's structure and ground state.", "r²SCAN+rVV10 puts Cu's and Ag's filled d levels too high, so such a compound's gap is typically 0.6 to 1.1 eV too narrow, and can close.", "With spin–orbit coupling a gap in r²SCAN+rVV10 is usually too narrow, so it needn't be nearer the real one than the gap without."], "caution": "Some of these results are doubtful; see the notes after them.", "structure": {"cell": {"a": 8.645, "b": 8.661, "c": 7.406, "beta": 125.35}, "sites": [["Cu", "4b", 0, 0.2374, 0], ["Cd", "2a", 0.4826, 0, 0.478], ["Sn", "2a", 0.0055, 0, 0.483], ["Te", "2a", 0.6099, 0, 0.2022], ["Te", "4b", 0.1379, 0.2489, 0.7732], ["Se", "2a", 0.1045, 0, 0.2104]], "relaxed_in": "r²SCAN+rVV10", "starting_structure": "a calculated one from the Open Quantum Materials Database"}, "values": {"static_permittivity": null, "electronic_permittivity": null, "ionic_permittivity": null, "refractive_index": null, "principal_refractive_indices": null, "birefringence": null, "reflectance_below_the_gap": null, "electronic_polarisability_Å3_per_formula_unit": null, "static_permittivity_tensor": null, "electronic_permittivity_tensor": null, "born_charges_e": null, "infrared_active_frequencies_cm-1": null, "permittivity_that_each_adds": null, "other_optical_frequencies_cm-1": null, "highest_polar_longitudinal_frequency_cm-1": null}, "ground_state": {"method": "r²SCAN+rVV10", "program": "dft", "energy_above_hull_meV_per_atom": 25, "magnetic_order": "none"}, "notes_on_the_results": {"notes": ["The numbers that follow are only as calculated, and are too unsure to count as results. In r²SCAN+rVV10 the least direct gap is only 0.14 eV, under our limit of 0.3 eV, below which the response to a field may not be converged.", "Electronic permittivity ε∞, with the ions held: 14.21 along b, and from 13.83 to 16.06 in the plane of a and c, with a mean of 14.70. Well below the gap and above the vibrations, the mean gives a refractive index of 3.834, and the birefringence is 0.289. The least direct gap is only 0.14 eV in r²SCAN, whose gaps are usually too narrow, so the electronic permittivity and the figures that follow from it may be too large. In our tests r²SCAN's ε∞ was 7% above measurement in GaAs, but 29% in Cu₂O, whose band edge has d states.", "Born charges in e, as means over directions: Cu +0.94 (principal values +0.68, +1.02 and +1.12), Cd +2.42, Sn +2.71 (principal values +2.48, +2.57 and +3.09), Te1 −1.56 (principal values −2.41, −1.18 and −1.10), Te2 −1.62 (principal values −2.42, −1.56 and −0.88), Se −2.21 (principal values −3.02, −2.02 and −1.58).", "Static permittivity, with the ions free and the cell held: 16.8 along b, and from 16.3 to 18.0 in the plane of a and c, with a mean of 17.0. Of the 2.33 that the ions add to the mean permittivity, 0.36 comes from the vibration at 180 cm⁻¹ (kinetic energy 58% Se and 21% Cd), 0.35 from that at 158 cm⁻¹ (53% Cu and 36% Te) and 0.31 from that at 158 cm⁻¹ (43% Te, 28% Cd and 18% Cu). The lowest vibration that adds 0.1 or more is at 132 cm⁻¹ (43% Cd, 34% Cu and 21% Te), and adds 0.20. The polar vibrations' mean frequency, weighted by what each adds and taken over inverse squares, is 139 cm⁻¹. That leaves out those under 43 cm⁻¹, which together add only 0.08.", "Optical vibrations at Γ, without the longitudinal shift, run from 42 to 208 cm⁻¹, and number 21. The lowest optical vibration's kinetic energy is 36% Te, 27% Cu and 24% Cd, and the highest one's 48% Se and 43% Sn. With the field that a long polar wave brings, the highest frequency in any direction is 213 cm⁻¹.", "Spin–orbit coupling closes the gap in r²SCAN+rVV10, so these values, which leave it out, may be far off."]}, "run_times": {"this_property": ["r²SCAN+rVV10 finite-difference Γ-point phonons with their ground state (8 atoms, 180 k-points): 5.0 min on 16 vCPUs (AMD EPYC).", "r²SCAN DFPT permittivity and Born charges with their ground state (8 atoms, 180 k-points, 1,210-point k-mesh for the density and further k-points of its own for the field's response): 4.1 min on 16 vCPUs (AMD EPYC).", "Together these used 2.4 vCPU-hours."]}}